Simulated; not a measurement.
{"formula": "C7H6N2S2", "space_group": "P2_1/c", "property": "refractive index and optical absorption", "method": {"name": "r²SCAN+rVV10 by independent particles, moved to HSE06's gap, without excitons, local fields, phonons or spin–orbit coupling", "program": "dft", "known_error": "In our tests on three crystals of molecules or rare-gas atoms the refractive index was 6 to 9% too high, partly because their relaxed cells are denser than the measured ones."}, "notes": ["Local fields, which are strong in a molecule or a molecular ion, would lower the index most along its bonds, and can halve the birefringence.", "The onsets rest on HSE06's gap, which is too narrow in such crystals, and leave out excitons, which lower a real edge and so take back much of that error, or reverse it. In our two tests, that gap lay 0.3 and 0.4 eV above the measured edge of absorption.", "Coordinates of k are in the reciprocal axes of the conventional cell.", "The remaining notes are on the crystal's structure and ground state.", "In a crystal of molecules, the gap in r²SCAN+rVV10 was typically 35 to 45% narrower than by G₀W₀ in our tests."], "structure": {"cell": {"a": 5.206, "b": 13.166, "c": 11.569, "beta": 111.74}, "sites": [["C", "4e", -0.0093, 0.0726, 0.2514], ["C", "4e", 0.0374, 0.5726, 0.6388], ["C", "4e", 0.125, 0.507, 0.3484], ["C", "4e", 0.1542, 0.7178, 0.5531], ["C", "4e", 0.2623, 0.0598, 0.3353], ["C", "4e", 0.3093, 0.5859, 0.7227], ["C", "4e", 0.4258, 0.5192, 0.8214], ["H", "4e", 0.1329, 0.6347, 0.2358], ["H", "4e", 0.2662, 0.146, 0.1305], ["H", "4e", 0.3351, 0.5171, 0.4133], ["H", "4e", 0.3496, 0.1114, 0.413], ["H", "4e", 0.4048, 0.2086, 0.0458], ["H", "4e", 0.3633, 0.029, 0.6138], ["N", "4e", 0.041, 0.147, 0.9527], ["N", "4e", 0.3002, 0.1436, 0.049], ["S", "4e", 0.1199, 0.689, 0.9522], ["S", "4e", 0.454, 0.6934, 0.6829]], "relaxed_in": "r²SCAN+rVV10", "starting_structure": "a measured one from the Crystallography Open Database"}, "values": {"refractive_index_at_long_wavelengths": 2.0, "electronic_permittivity": 3.99, "refractive_index_at_589_nm": 2.1, "refractive_index_at_589_nm_by_polarisation": {"at 23° from a": 1.92, "at 44° from c": 2.15, "along b": 2.22}, "birefringence_at_long_wavelengths": 0.235, "birefringence_at_589_nm": 0.296, "abbe_number": 12, "onset_of_direct_absorption_at_1_per_μm_eV": 3.68, "onset_above_band_gap_eV": 0.18, "onset_of_direct_absorption_at_10_per_μm_eV": 3.73, "direct_absorption_at_589_nm_per_μm": 0, "efficiency_of_an_ideal_solar_cell_0.5_μm_thick_by_direct_absorption_percent": 0.7}, "ground_state": {"method": "r²SCAN+rVV10", "program": "dft", "energy_above_hull_meV_per_atom": 236, "magnetic_order": "none"}, "notes_on_the_results": {"notes": ["Every transition is moved up by 0.64 eV, which makes the least direct gap 3.57 eV, as in HSE06. The band gap in HSE06 is 3.50 eV, and without phonons nothing is absorbed between the two.", "The transition across r²SCAN+rVV10's least direct gap, at the zone-boundary point k = (0.5, 0, 0), is forbidden or nearly so: its Kane energy 2|p|²/m is under 0.01 eV. The first transition at that point whose mean Kane energy is 1 eV or more lies 0.39 eV higher.", "Some polarisation reaches 1 per μm at 3.66 eV, and at 3.81 eV all of them do, a spread of 0.15 eV. The first polarisation lies along b and the last perpendicular to the bc plane, 90° apart.", "Up to 11 eV, the mean ε₂, smoothed by 0.1 eV, has 6 peaks, of which the lowest in energy and the most prominent are 7.8 at 4.1 eV, 4.2 at 4.8 eV, 3.4 at 5.6 eV and 3.0 at 7.5 eV.", "The remaining notes are on the crystal's structure and ground state.", "Its volume ends 6% smaller than in the measured structure from which it began. The calculation leaves out thermal and zero-point expansion."]}, "run_times": {"this_property": ["HSE06 single point with band energies (68 atoms, 20 k-points, bands at 7 k-points): 66 s on 32 vCPUs (Intel Xeon).", "r²SCAN+rVV10 single point with independent-particle optics (68 atoms, 36 k-points, 18-point k-mesh for the optics, 284 bands, k·p interpolation between the k-points): 93 s on 16 vCPUs (Intel Xeon).", "r²SCAN+rVV10 single point with independent-particle optics (68 atoms, 36 k-points, 1 k-point for the optics, 98 empty bands): 55 s on 16 vCPUs (Intel Xeon).", "Together these used 75 vCPU-minutes."]}}